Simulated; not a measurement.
{"formula": "VMo4", "space_group": "C2/m", "property": "orbital make-up of the electronic states", "method": {"name": "r²SCAN, with Löwdin's projections of the states", "program": "our DFT code", "known_error": "In our tests on 61 crystals, our DFT code and VASP agreed within 0.05 eV on a centre and 1 point on a share nine times in ten, but another choice of orbitals often changes a share by 10 to 60% of itself, and typically moves a centre by 0.1 eV, or by 0.3 for an early metal's d and 0.7 for a metal's p."}, "notes": ["Our DFT code projects the states on free atoms' orbitals, made orthogonal by Löwdin's method, and our own script averages over energy, so counts and shares are approximate.", "A shell's centre is the mean energy of the middle 80% of its filled states, over all its element's atoms, and its marks are the means around their 10% and 90% points. Its count includes its share of the bonds, so a formally empty shell has one too.", "Energies are from the Fermi level, and states are counted down to −17 eV. A shell may have gaps between its marks, so its centre is a mean and needn't be a level. Weight in a distant band can pull a mark far out, and the centre too.", "Densities of states are of both spins, and are converged to about 5%, except beside narrow peaks and in dips. Those at the Fermi level are averaged over about 0.1 eV, so beside a steep edge they take in its tail.", "The rest of the states lies in shells that aren't named, such as most elements' outer s, or in no orbital, as between the atoms. Most metals' empty p shells aren't projected on, so their neighbours' counts and shares take in part of that weight."], "values": {"filled_shells": {"V 3d": {"electrons_per_atom": 3.8, "centre_eV": -1.77, "lower_mark_eV": -3.8, "upper_mark_eV": -0.5}, "Mo 4d": {"electrons_per_atom": 5.2, "centre_eV": -2.76, "lower_mark_eV": -4.5, "upper_mark_eV": -1.0}}, "states_at_the_fermi_level_per_eV_per_atom": 0.5, "mean_states_per_eV_per_atom_in_ranges_from_the_fermi_level": {"−1.5 to 0 eV": 0.92, "−0.3 to 0 eV": 0.51, "0 to 0.3 eV": 0.51, "0 to 1.5 eV": 0.83}, "shares_at_the_fermi_level_percent": {"Mo 4d": 60, "V 3d": 24, "the rest": 16}, "states_at_the_fermi_level_per_eV_per_atom_of_its_element": {"V 3d": 0.6, "Mo 4d": 0.37}}, "structure": {"cell": {"a": 12.814, "b": 4.403, "c": 2.712, "beta": 98.02}, "sites": [["V", "2a", 0, 0, 0], ["Mo", "4i", 0.1979, 0, 0.7973], ["Mo", "4i", 0.4015, 0, 0.5993]], "relaxed_in": "r²SCAN", "starting_structure": "a calculated one from the Alexandria database"}, "ground_state": {"method": "r²SCAN", "program": "our DFT code", "energy_above_hull_meV_per_atom": 11, "magnetic_order": "none"}, "notes_on_the_results": {"notes": ["Within 1.5 eV of the Fermi level the density of states, per eV and atom and averaged over about 0.1 eV, is highest (1.35) at −1.25 eV. Within 1.5 eV of the Fermi level it is lowest (0.50) at the Fermi level.", "The remaining notes are on the crystal's structure and ground state.", "Another structure of this formula, one built by analogy with a form of TiMo₄, in space group R-3m, lies 10 meV per atom below the crystal."]}, "run_times": {"this_property": ["Our DFT code, r²SCAN single point with density of states (5 atoms, 1,053 k-points, 6,144-point k-mesh for the density of states): 26 s on 16 vCPUs (AMD EPYC)."]}}